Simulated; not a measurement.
{"formula": "Pt8InGa2", "space_group": "C2/m", "property": "electric field gradients and quadrupole couplings", "method": {"name": "r²SCAN", "program": "dft", "known_error": "These runs use's own PAW data, which differ from the ground state's."}, "notes": ["The gradients are for atoms at rest. Vzz is the tensor's principal value of largest size. A coupling is the size of eQVzz/h, for the isotope's tabulated quadrupole moment Q (Stone, IAEA, INDC(NDS)-0833, 2021). A site's number counts its element's sites in the structure's order.", "Spin–orbit coupling is left out, which can move the gradients at and beside Pt and In. In our tests it moved some heavy elements' by next to nothing, and Bi's in Bi₂Se₃ by over half."], "caution": "Some of these results are doubtful; see the notes after them.", "structure": {"cell": {"a": 14.319, "b": 3.965, "c": 6.38, "beta": 108.71}, "sites": [["Pt", "4i", 0.0957, 0, 0.4729], ["Pt", "4i", 0.1781, 0, 0.934], ["Pt", "4i", 0.3413, 0, 0.7576], ["Pt", "4i", 0.4577, 0, 0.2714], ["In", "2a", 0, 0, 0], ["Ga", "4i", 0.2854, 0, 0.3354]], "relaxed_in": "r²SCAN", "starting_structure": "a calculated one from the Alexandria database"}, "values": {"sites": {"Pt1": {"Vzz_1e21_V_per_m2": 7.74, "asymmetry": 0.37, "Vzz_axis": "at 49° to its shortest bond (to Ga)"}, "Pt2": {"Vzz_1e21_V_per_m2": 4.93, "asymmetry": 0.29, "Vzz_axis": "at 47° to its shortest bond (to Ga)"}, "Pt3": {"Vzz_1e21_V_per_m2": 13.8, "asymmetry": 0.91, "Vzz_axis": "at 46° to its shortest bond (to Ga)"}, "Pt4": {"Vzz_1e21_V_per_m2": 9.03, "asymmetry": 0.09, "Vzz_axis": "at 46° to its shortest bond (to Ga)"}, "In": {"Vzz_1e21_V_per_m2": -9.78, "asymmetry": 0.03, "isotope": "115In", "quadrupole_coupling_size_MHz": 183, "highest_NQR_line_MHz": 30.4}, "Ga": {"Vzz_1e21_V_per_m2": -5.31, "asymmetry": 0.74, "isotope": "69Ga", "quadrupole_coupling_size_MHz": 21.9, "highest_NQR_line_MHz": 11.9}}}, "ground_state": {"method": "r²SCAN", "program": "dft", "energy_above_hull_meV_per_atom": 80, "magnetic_order": "none"}, "notes_on_the_results": {"notes": ["At Pt2, a coarser mesh of k-points changes the gradient by 7%.", "By Löwdin's projections in the DFT code, Pt1's d orbitals hold 9.04 electrons, and dxy + dx²−y² − (dxz + dyz)/2 − dz² is −0.01, with z along the axis of Vzz; Pt3's d orbitals hold 9.07 electrons, and dxy + dx²−y² − (dxz + dyz)/2 − dz² is −0.04, with z along the axis of Vzz; Pt4's d orbitals hold 9.05 electrons, and dxy + dx²−y² − (dxz + dyz)/2 − dz² is −0.01, with z along the axis of Vzz. These counts move charge from anions to cations, so they compare only between sites with like neighbours, and to about 0.03 electron. A positive imbalance makes Vzz more positive, but uneven p orbitals, which aren't counted, often outweigh it.", "The gradient at Pt1, Pt2, Pt3 and Pt4 is what is left of large parts that cancel.", "At In and Ga, a coarser mesh of k-points may change the gradient by up to a quarter, or by 0.04 × 10²¹ V/m² where it is small.", "We haven't compared a gradient at Pt1, Pt2, Pt3 and Pt4 with measurement, so the known error doesn't cover it.", "Where the asymmetry is near 1, Vzz's sign and axis say little."]}, "run_times": {"this_property": ["r²SCAN single point with electric field gradients (11 atoms, 1,250 k-points): 22 s on 16 vCPUs (Intel Xeon).", "r²SCAN single point with electric field gradients on a coarser k-mesh as a check (11 atoms, 560 k-points): 87 s on 4 vCPUs (Intel Xeon).", "r²SCAN single point (11 atoms, 560 k-points): 14 s on 16 vCPUs (AMD EPYC).", "Together these used 15 vCPU-minutes."]}}